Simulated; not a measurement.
{"formula": "Zr2Ni6Rh", "space_group": "C2/m", "property": "plasma frequency and Fermi velocity", "method": {"name": "r²SCAN", "program": "The DFT code and BoltzTraP2 26.3.1", "known_error": "In our tests on 28 metals, its plasma frequencies missed the measured ones by 13% in the median and were mostly too high, most of all in the magnets Fe and FeSn, at 1.7 and 2.6 times the measured."}, "notes": ["BoltzTraP2 interpolated the bands from 3943 irreducible k-points. The sums over the Fermi surface are at 300 K, without spin–orbit coupling. The plasma frequency is Drude's, unscreened. All electrons are taken to have one mean free path λ, which isn't calculated. Correlations that make electrons heavier are left out.", "These are the figures of the magnetic order that is given, and can change much with that order."], "caution": "The crystal's structure or ground state is in some doubt; see the notes after the results.", "values": {"plasma_frequency_eV": 3.33, "rms_fermi_velocity_1e5_m_per_s": 2.51, "resistivity_times_mean_free_path_1e-16_ohm_m2": 12.3, "lowest_plasma_frequency_eV": 3.09, "highest_plasma_frequency_eV": 3.64, "resistivity_times_mean_free_path_along_best_axis_1e-16_ohm_m2": 10.1, "resistivity_times_mean_free_path_along_worst_axis_1e-16_ohm_m2": 14.7, "spin_polarisation_of_current_percent": 4}, "structure": {"cell": {"a": 4.635, "b": 8.471, "c": 6.297, "beta": 106.37}, "sites": [["Zr", "4i", 0.3872, 0, 0.7241], ["Ni", "4e", 0.25, 0.25, 0], ["Ni", "8j", 0.1298, 0.1699, 0.3465], ["Rh", "2a", 0, 0, 0]], "relaxed_in": "r²SCAN", "starting_structure": "a calculated one, made by putting other elements into a structure from the Materials Project or the Crystallography Open Database and relaxing it with the learned potential PET-OMat"}, "ground_state": {"method": "r²SCAN", "program": "dft", "energy_above_hull_meV_per_atom": 39, "magnetic_order": "ferromagnetic", "kind_of_order_is_decided_in_this_method": false}, "notes_on_the_results": {"notes": ["The plasma frequency is 3.64 eV at 6° from c, 3.25 at 6° from the normal to the bc plane and 3.09 along b, with a root mean square of 3.33.", "The resistivity times λ is 10.1 × 10⁻¹⁶ Ω m² at 2° from c, 13.0 at 2° from the normal to the bc plane and 14.7 along b, with a harmonic mean of 12.3.", "The mean plasma frequency is 2.40 eV for the majority spin and 2.31 eV for the minority spin, which add in squares. In these sums the two spins have 0.34 and 0.55 states per eV and atom, with root-mean-square velocities of 2.95 and 2.20 × 10⁵ m/s. With one relaxation time, the current's spin polarisation is 4%, in favour of the majority spin.", "The remaining notes are on the crystal's structure and ground state.", "The magnetic order is undecided, since the lowest states are too close to rank with confidence. DFT often gives a metal weak moments that the real one lacks, so this one's may not be real."]}, "run_times": {"this_property": ["r²SCAN single point with band energies, 16 runs (9 atoms, 756 k-points, spin-polarised): from 32 s (bands at 489 k-points) to 50 s (bands at 493 k-points) on 16 vCPUs (AMD EPYC), summing to 10 min.", "BoltzTraP2, band interpolation and Boltzmann transport, 3 runs (9 atoms, 16 bands): from 7 s (196 irreducible k-points) to 19 s (1,370 irreducible k-points) on 4 vCPUs (AMD EPYC), summing to 34 s.", "BoltzTraP2, band interpolation and Boltzmann transport (9 atoms, 16 bands, 3,943 irreducible k-points): 56 s on 32 vCPUs (AMD EPYC).", "Together these used 3.3 vCPU-hours."]}}